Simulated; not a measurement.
{"formula": "SnNb3S6", "space_group": "P6_322", "property": "band gap", "method": {"name": "HSE06, without phonons or spin–orbit coupling, but for the values that name the coupling", "program": "dft", "known_error": "In our tests HSE06 closed several narrow gaps, of up to 0.3 eV, and an optical one of 0.75 eV. A zero can also be false where the real crystal has a lower symmetry."}, "notes": ["The calculation keeps the crystal's symmetry, so it could miss a gap that needs orbitals or charges to order, or atoms to pair."], "structure": {"cell": {"a": 5.827, "c": 14.481}, "sites": [["Sn", "2c", "1/3", "2/3", 0.25], ["Nb", "2a", 0, 0, 0], ["Nb", "4f", "1/3", "2/3", 0.5012], ["S", "12i", -0.0003, 0.3325, 0.6072]], "relaxed_in": "r²SCAN", "starting_structure": "a calculated one from the Materials Project"}, "values": {"band_gap_eV": 0.0, "band_gap_with_spin_orbit_eV": 0.0}, "ground_state": {"method": "r²SCAN", "program": "dft", "energy_above_hull_meV_per_atom": 0, "band_gap_eV": 0.0, "band_gap_with_spin_orbit_eV": 0.0, "magnetic_order": "none"}, "notes_on_the_results": {"notes": ["When HSE06 is made self-consistent with spin–orbit coupling, there is still no gap."]}, "run_times": {"this_property": ["HSE06 single point with band energies (20 atoms, 50 k-points, bands at 5 k-points): 3.8 min on 16 vCPUs (AMD EPYC).", "HSE06 single point (20 atoms, 50 k-points): 1.7 min on 16 vCPUs (AMD EPYC).", "r²SCAN+SOC single point with band energies (20 atoms, 108 k-points, with a search for the band edges over many further k-points): 33 s on 16 vCPUs (AMD EPYC).", "HSE06+SOC single point with band energies (20 atoms, 50 k-points, bands at 1 k-point): 26 min on 16 vCPUs (AMD EPYC).", "Together these used 8.4 vCPU-hours."]}}